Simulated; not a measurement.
{"formula": "Zr4Ni2N", "space_group": "Fd-3m", "property": "Bader charges", "method": {"name": "r²SCAN, with Bader's analysis of the density", "program": "our DFT code", "known_error": "In our tests on over 100 crystals, our DFT code's and VASP's mean charges of an element differed by 0.01 e in the median, and by about 0.3 e at most, in perchlorates, where our DFT code's match a calculation with all the electrons."}, "notes": ["Sites are numbered by element in the order of the structure's list, and are given only where an element's atoms differ by 0.05 e or more.", "A Bader charge is not an oxidation state: in a salt it's usually smaller, and in an alloy it also counts how the atoms share the space.", "Our own script averages the atoms' charges, and gives any maximum of the density on a bond between two like atoms of a non-metal or metalloid to those atoms.", "Electrons between the atoms, as in an electride, count as an atom's unless the density has a maximum there."], "values": {"mean_charges_e": {"Zr": 1.35, "Ni": -1.75, "N": -1.91}, "charges_of_unlike_sites_e": {"Zr1": 1.18, "Zr2": 1.41}, "mean_basin_volumes_Å3": {"Zr": 14.9, "Ni": 20.8, "N": 11.9}}, "structure": {"origin_choice": 2, "cell": {"a": 12.185}, "sites": [["Zr", "16c", 0, 0, 0], ["Zr", "48f", 0.4415, 0.125, 0.125], ["Ni", "32e", 0.2163, 0.2163, 0.2163], ["N", "16d", 0.5, 0.5, 0.5]], "relaxed_in": "r²SCAN", "starting_structure": "a calculated one from the Materials Project"}, "ground_state": {"method": "r²SCAN", "program": "our DFT code", "energy_above_hull_meV_per_atom": 37, "magnetic_order": "none"}, "run_times": {"this_property": ["Our DFT code, r²SCAN single point with Bader charges (28 atoms, 6×6×6 k-mesh): 29 s on 16 vCPUs (AMD EPYC)."]}}